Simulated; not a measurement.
{"formula": "CdZnO2", "space_group": "I-42d", "property": "Bader charges", "method": {"name": "r²SCAN, with Bader's analysis of the density", "program": "our DFT code", "known_error": "In our tests on over 100 crystals, our DFT code's and VASP's mean charges of an element differed by 0.01 e in the median, and by about 0.3 e at most, in perchlorates, where our DFT code's match a calculation with all the electrons."}, "notes": ["A Bader charge is not an oxidation state: in a salt it's usually smaller, and in an alloy it also counts how the atoms share the space.", "Our own script averages the atoms' charges, and gives any maximum of the density on a bond between two like atoms of a non-metal or metalloid to those atoms.", "The remaining notes are on the crystal's structure and ground state.", "The gap of an oxide of Zn, Cd, In or tetravalent Sn in r²SCAN is often half the real one."], "caution": "The crystal's structure or ground state is in some doubt; see the notes after the results.", "structure": {"cell": {"a": 4.87, "c": 9.325}, "sites": [["Cd", "4a", 0, 0, 0], ["Zn", "4b", 0, 0, 0.5], ["O", "8d", 0.2898, 0.25, 0.125]], "relaxed_in": "r²SCAN", "starting_structure": "a calculated one from the Alexandria database"}, "values": {"mean_charges_e": {"Cd": 1.2, "Zn": 1.27, "O": -1.24}, "mean_basin_volumes_Å3": {"Cd": 16.8, "Zn": 10.8, "O": 13.8}}, "ground_state": {"method": "r²SCAN", "program": "our DFT code", "energy_above_hull_meV_per_atom": 56, "magnetic_order": "none"}, "notes_on_the_results": {"notes": ["The remaining notes are on the crystal's structure and ground state.", "Another structure of this formula, one from Alexandria in space group Pna2_1, lies 15 meV per atom below the crystal."]}, "run_times": {"this_property": ["Our DFT code, r²SCAN single point with Bader charges (8 atoms, 400 k-points): 14 s on 4 vCPUs (AMD EPYC)."]}}